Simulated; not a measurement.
{"formula": "Fe3Co", "space_group": "P4/mmm", "property": "orbital make-up of the electronic states", "method": {"name": "r²SCAN, with Löwdin's projections of the states", "program": "our DFT code", "known_error": "In our tests on 61 crystals, our DFT code and VASP agreed within 0.05 eV on a centre and 1 point on a share nine times in ten, but another choice of orbitals often changes a share by 10 to 60% of itself, and typically moves a centre by 0.1 eV, or by 0.3 for an early metal's d and 0.7 for a metal's p."}, "notes": ["Our DFT code projects the states on free atoms' orbitals, made orthogonal by Löwdin's method, and our own script averages over energy, so counts and shares are approximate.", "A shell's centre is the mean energy of the middle 80% of its filled states, over all its element's atoms, and its marks are the means around their 10% and 90% points. Its count includes its share of the bonds, so a formally empty shell has one too.", "Energies are from the Fermi level, and states are counted down to −12 eV. A shell may have gaps between its marks, so its centre is a mean and needn't be a level. Weight in a distant band can pull a mark far out, and the centre too.", "Densities of states are of both spins, and are converged to about 5%, except beside narrow peaks and in dips. Those at the Fermi level are averaged over about 0.1 eV, so beside a steep edge they take in its tail.", "The rest of the states lies in shells that aren't named, such as most elements' outer s, or in no orbital, as between the atoms. Most metals' empty p shells aren't projected on, so their neighbours' counts and shares take in part of that weight.", "The remaining notes are on the crystal's structure and ground state.", "r²SCAN puts the magnetic metals Cr, Fe and Co too low in energy beside many of their compounds, so one that has been made can seem unstable, most of all where that element is among its competing phases.", "r²SCAN can give a metal moments that are too large, or that the real one lacks, and can choose the wrong order."], "structure": {"cell": {"a": 4.022, "c": 2.834}, "sites": [["Fe", "1a", 0, 0, 0], ["Fe", "2e", 0, 0.5, 0.5], ["Co", "1c", 0.5, 0.5, 0]], "relaxed_in": "r²SCAN", "starting_structure": "a calculated one from the Materials Project"}, "values": {"filled_shells": {"Fe 3d": {"electrons_per_atom": 6.8, "centre_eV": -2.54, "lower_mark_eV": -4.7, "upper_mark_eV": -0.8}, "Co 3d": {"electrons_per_atom": 7.8, "centre_eV": -2.58, "lower_mark_eV": -4.6, "upper_mark_eV": -1.1}}, "states_at_the_fermi_level_per_eV_per_atom": 0.31, "mean_states_per_eV_per_atom_in_ranges_from_the_fermi_level": {"−1.5 to 0 eV": 1.21, "−0.3 to 0 eV": 0.42, "0 to 0.3 eV": 0.36, "0 to 1.5 eV": 0.56}, "shares_at_the_fermi_level_percent": {"Fe 3d": 63, "Co 3d": 14, "the rest": 23}, "states_at_the_fermi_level_per_eV_per_atom_of_its_element": {"Fe 3d": 0.26, "Co 3d": 0.18}}, "ground_state": {"method": "r²SCAN", "program": "our DFT code", "energy_above_hull_meV_per_atom": 5, "magnetic_order": "ferromagnetic"}, "notes_on_the_results": {"notes": ["Within 1.5 eV of the Fermi level the density of states, per eV and atom and averaged over about 0.1 eV, is highest (2.19) at the lower end of that range. Within 1.5 eV of the Fermi level it is lowest (0.24) at +0.55 eV."]}, "run_times": {"this_property": ["Our DFT code, r²SCAN single point with density of states (4 atoms, 972 k-points, 5,888-point k-mesh for the density of states, spin-polarised): 49 s on 4 vCPUs (AMD EPYC)."]}}